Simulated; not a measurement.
{"formula": "C16H19NO2", "space_group": "P2_1", "property": "spin–orbit splittings at the band edges", "method": {"name": "r²SCAN with spin–orbit coupling", "program": "dft", "known_error": "In our tests on 11 semiconductors with no atom heavier than tellurium, r²SCAN's split-off energies were typically 5% under the measured ones (in Carrier and Wei, arXiv:cond-mat/0403409), while its gaps are usually too narrow, and its spin splittings have had only one test against measurement (Sakano et al., arXiv:1205.3005)."}, "notes": ["The bands, and so the gap, were made self-consistent with spin–orbit coupling, with no atom moved.", "Coordinates of k are in the reciprocal axes of the conventional cell.", "The remaining notes are on the crystal's structure and ground state.", "In a crystal of molecules, the gap in r²SCAN+rVV10 was typically 35 to 45% narrower than by G₀W₀ in our tests."], "values": {"r²SCAN_gap_without_the_coupling_eV": 3.89, "r²SCAN_gap_with_the_coupling_eV": 3.89, "valence_top_at": "near k = (0.21, 0, −0.37)", "conduction_bottom_at": "zone-boundary point k = (0, 0, 0.5)", "valence_spin_splitting_meV": 0, "conduction_spin_splitting_meV": 0, "conduction_spin_splitting_coefficient_α_eV_Å": "under 0.05"}, "structure": {"cell": {"a": 11.228, "b": 5.704, "c": 11.412, "beta": 117.45}, "sites": [["C", "2a", 0.0179, 0.0199, 0.1815], ["C", "2a", 0.0032, 0.3035, 0.881], ["C", "2a", 0.0681, 0.5961, 0.7693], ["C", "2a", 0.1092, 0.1627, 0.8923], ["C", "2a", 0.17, 0.5, 0.4566], ["C", "2a", 0.1764, 0.4589, 0.7832], ["C", "2a", 0.195, 0.2394, 0.8432], ["C", "2a", 0.215, 0.2956, 0.5528], ["C", "2a", 0.2725, 0.5483, 0.4311], ["C", "2a", 0.2809, 0.5583, 0.7483], ["C", "2a", 0.3012, 0.1578, 0.5052], ["C", "2a", 0.31, 0.5108, 0.1428], ["C", "2a", 0.3834, 0.3758, 0.5084], ["C", "2a", 0.4001, 0.6418, 0.8758], ["C", "2a", 0.4341, 0.4537, 0.6564], ["C", "2a", 0.4309, 0.8455, 0.2539], ["H", "2a", 0.063, 0.7449, 0.0797], ["H", "2a", 0.0525, 0.7666, 0.7222], ["H", "2a", 0.0791, 0.6024, 0.4256], ["H", "2a", 0.101, 0.129, 0.191], ["H", "2a", 0.1262, -0.0056, 0.9416], ["H", "2a", 0.1385, 0.2007, 0.5668], ["H", "2a", 0.2445, 0.0887, 0.4059], ["H", "2a", 0.2377, 0.7131, 0.6841], ["H", "2a", 0.2495, 0.5088, 0.1949], ["H", "2a", 0.2815, 0.6973, 0.3771], ["H", "2a", 0.2566, 0.6032, 0.0493], ["H", "2a", 0.2792, 0.1327, 0.853], ["H", "2a", 0.333, 0.3328, 0.1271], ["H", "2a", 0.3592, 0.0206, 0.5744], ["H", "2a", 0.3647, 0.7601, 0.9283], ["H", "2a", 0.4508, 0.6436, 0.664], ["H", "2a", 0.4628, 0.3572, 0.4793], ["H", "2a", 0.4489, 0.4926, 0.9402], ["H", "2a", 0.4735, 0.737, 0.8566], ["O", "2a", 0.3258, 0.9504, 0.2185], ["O", "2a", 0.4377, 0.622, 0.223], ["N", "2a", 0.3237, 0.3812, 0.6831]], "relaxed_in": "r²SCAN+rVV10", "starting_structure": "a measured one from the Crystallography Open Database"}, "ground_state": {"method": "r²SCAN+rVV10", "program": "dft", "energy_above_hull_meV_per_atom": 192, "magnetic_order": "none"}, "notes_on_the_results": {"notes": ["Without the coupling, neither edge is a threefold level that lies clear of the other bands, so no split-off energy is given.", "Spins at the valence edge: the band's two branches lie within 1 meV of each other. The edge lies 0.163 Å⁻¹ from the zone-boundary point k = (0.5, 0, −0.5), where time reversal makes them meet, and 2.3 meV higher than the band there. That is more than the splitting, so the edge has been moved by something else, and no linear coefficient describes it.", "Spins at the conduction edge: the band's two branches lie within 1 meV of each other. Near the zone-boundary point k = (0, 0, 0.5) they have no splitting that is linear in k, or one with a coefficient under 0.05 eV Å.", "The remaining notes are on the crystal's structure and ground state.", "Its volume ends 5% smaller than in the measured structure from which it began. The calculation leaves out thermal and zero-point expansion."]}, "run_times": {"this_property": ["r²SCAN single point, 2 runs (76 atoms): 7 s (16 k-points) and 22 s (64 k-points) on 16 vCPUs (AMD EPYC).", "r²SCAN single point with band energies, 2 runs (76 atoms, 16 k-points): 25 s (bands at 16 k-points) and 84 s (bands at 56 k-points) on 16 vCPUs (Intel Xeon).", "r²SCAN+SOC single point with band energies (76 atoms, 16 k-points, with a search for the band edges over many further k-points): 2.0 min on 16 vCPUs (AMD EPYC).", "Together these used 69 vCPU-minutes."]}}